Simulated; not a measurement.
{"formula": "KAuTe", "space_group": "Pmma", "property": "band gap", "method": {"name": "HSE06, without phonons or spin–orbit coupling, but for the values that name the coupling", "program": "dft", "known_error": "In our tests on 150 semiconductors to which it gave 1 to 4 eV, HSE06 missed the measured gap by 0.3 eV on average, and was up to about 1 eV too narrow in ionic ones."}, "notes": ["The change that spin–orbit coupling makes to the gap is from HSE06 made self-consistent with it.", "In our tests on 16 gaps under 4 eV, HSE06 with the coupling was 0.2 eV narrower than measured on average, and it can be 1 eV narrower in an ionic crystal."], "values": {"band_gap_eV": 1.25, "gap_type": "direct", "valence_top_at": "Γ", "conduction_bottom_at": "Γ", "least_direct_gap_eV": 1.25, "band_gap_with_spin_orbit_eV": 1.13, "least_direct_gap_with_spin_orbit_eV": 1.13}, "structure": {"cell": {"a": 5.705, "b": 4.791, "c": 7.206}, "sites": [["K", "2e", 0.25, 0, 0.294], ["Au", "2b", 0, 0.5, 0], ["Te", "2f", 0.25, 0.5, 0.6937]], "relaxed_in": "r²SCAN+rVV10", "starting_structure": "a calculated one from the Alexandria database"}, "ground_state": {"method": "r²SCAN+rVV10", "program": "dft", "energy_above_hull_meV_per_atom": 13, "band_gap_eV": 0.91, "band_gap_with_spin_orbit_eV": 0.79, "magnetic_order": "none"}, "notes_on_the_results": {"notes": ["The remaining notes are on the crystal's structure and ground state.", "The crystal lies 13 meV per atom above another structure of this formula, a measured one (COD 1510208) in space group P6_3/mmc."]}, "run_times": {"this_property": ["HSE06 single point with band energies (6 atoms, 72 k-points, bands at 4 k-points): 34 s on 16 vCPUs (Intel Xeon).", "HSE06 single point (6 atoms, 24 k-points): 8 s on 16 vCPUs (Intel Xeon).", "HSE06+SOC single point (6 atoms, 24 k-points): 37 s on 16 vCPUs (Intel Xeon).", "Together these used 21 vCPU-minutes."]}}